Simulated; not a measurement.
{"formula": "CaV2Al4", "space_group": "I4/mmm", "property": "relaxed structure and formation energy", "method": {"name": "r²SCAN", "program": "dft", "known_error": "On magnetic metals in our tests, it missed measured formation enthalpies by 0.08 eV per atom and volumes by 2% on average. Its competing phases and elements may have used any of our builds. Put on one zero, their energies agreed within 0.13 meV per atom in nine of ten, but about one magnetic run in fifty ended in another state."}, "notes": ["A learned potential took the relaxation's first steps, and DFT finished it. No distortion of lower symmetry was looked for, except any that an order of spins or orbitals brings, so the crystal may be unstable against one.", "In our tests the cohesive energies of 22 transition metals missed by 0.4 eV per atom on average, and a compound carries its elements' errors in proportion.", "The states at the Fermi level are averaged over about 0.1 eV.", "The formation energy is relative to fcc Ca, bcc V and fcc Al.", "Our list of phases has no other structure of this formula, so none was compared.", "r²SCAN can give a metal moments that are too large, or that the real one lacks, and can choose the wrong order."], "values": {"formation_energy_eV_per_atom": -0.33, "energy_above_hull_meV_per_atom": 26, "cohesive_energy_eV_per_atom": 4.01, "band_gap_eV": 0.0, "states_at_fermi_level_per_eV_per_atom": 0.24, "unenhanced_sommerfeld_coefficient_mJ_per_K2_per_mol_of_atoms": 0.56, "density_g_per_cm3": 3.38, "volume_Å3_per_atom": 17.54, "magnetic_order": "antiferromagnetic", "kind_of_order_is_decided_in_this_method": true, "net_moment_μB_per_formula_unit": 0.0, "dimensions_of_bonding": 3, "is_polar": false, "nearest_neighbours_Å": {"V–V": 2.65, "Al–Al": 2.7, "Ca–Al": 2.9}, "neighbours": {"Ca": "12 Al (4 at 2.90 and 8 at 3.27 Å)", "V": "2 V at 2.65 Å and 8 Al at 2.79 Å", "Al": "4 Al (2 at 2.70 and 2 at 2.83 Å), 4 V at 2.79 Å and 3 Ca (1 at 2.90 and 2 at 3.27 Å)"}, "shortest_distances_of_other_pairs_Å": {"Ca–V": 3.65}, "lowest_mixture_of_other_formulas": [{"formula": "VAl", "space_group": "P2_1/m", "share_of_atoms": 0.571, "formation_energy_eV_per_atom": -0.351, "structure_is_from": "OQMD"}, {"formula": "CaAl2", "space_group": "Fd-3m", "share_of_atoms": 0.429, "formation_energy_eV_per_atom": -0.363, "structure_is_from": "the Materials Project"}], "energy_above_that_mixture_meV_per_atom": 26}, "structure": {"cell": {"a": 6.802, "c": 5.308}, "sites": [["Ca", "2a", 0, 0, 0], ["V", "4d", 0, 0.5, 0.25], ["Al", "8h", 0.3018, 0.3018, 0]], "relaxed_in": "r²SCAN", "before_relaxation": {"source": "a calculated one from the Alexandria database", "space_group": "I4/mmm", "cell": {"a": 6.81, "c": 5.171}, "sites": [["Ca", "2a", 0, 0, 0], ["V", "4d", 0, 0.5, 0.25], ["Al", "8h", 0.3006, 0.3006, 0]]}}, "notes_on_the_results": {"notes": ["The hull is built from a list of measured and predicted phases of these elements, in the same method. Most of those were relaxed by a learned potential and then loosely by DFT, which in a few left the potential's cell as it was. Where a further search of such a phase's structure and magnetic order ended lower and lowers the hull, that result counts.", "Its electrons could fill whole bands, but these overlap the next by at least 0.73 eV."]}, "run_times": {"relaxation_and_ground_state": ["The learned potential PET-OMat, first guess at the structure, which DFT may not use (7 atoms): 12 s on 4 vCPUs (AMD EPYC).", "r²SCAN single point, 15 runs: from 7 s (7 atoms, 360 k-points, light settings) to 33 s (7 atoms, 720 k-points, spin-polarised) on 4 vCPUs (Intel Xeon), summing to 4.5 min.", "r²SCAN single point, 9 runs (spin-polarised): from 5 s (14 atoms, 180 k-points, light settings) to 17 s (28 atoms, 96 k-points, light settings) on 16 vCPUs, summing to 93 s.", "r²SCAN relaxation, 5 runs (spin-polarised): from 6 s (7 atoms, 720 k-points, 4 steps) to 18 s (7 atoms, 320 k-points, 6 steps) on 16 vCPUs, summing to 57 s.", "r²SCAN single point with band energies (14 atoms, 350 k-points, bands at 106 k-points, spin-polarised): 25 s on 16 vCPUs (Intel Xeon).", "Together these used 66 vCPU-minutes."]}}